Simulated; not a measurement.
{"formula": "Cs2Hg3I8", "space_group": "Cm", "property": "the band gap in LAK, TASK, mTASK or HLE17, semilocal stand-ins for a hybrid", "method": {"name": "a meta-GGA made for gaps, starting from the crystal as relaxed in r²SCAN+rVV10", "program": "VASP 6.6.1", "settings": {"functional": "TASK"}, "run_in": "TASK", "in_general": "Each meta-GGA is self-consistent on the ground state's structure and magnetic order, without spin–orbit coupling. Against measured gaps, our mean signed errors for s–p semiconductors and for insulators over 4.5 eV were: TASK +0.1 and −0.5 eV, mTASK +0.4 and +0.5, LAK −0.2 and −2.4, HLE17 −0.3 and −1.7, and r²SCAN −0.6 and −2.5. All were low for oxides with empty d shells, and TASK averaged −0.7 in oxides and fluorides. VASP gives the levels, and our own scripts find the band edges. Any check in GPAW calls Libxc through a wrapper of our own for LAK and HLE17, and makes some of its PAW files afresh."}, "values": {"band_gap_in_TASK_in_eV": 2.56, "excess_of_the_least_direct_gap_over_the_band_gap_in_TASK_in_eV": 0}, "structure": {"cell": {"a": 7.37, "b": 21.858, "c": 7.665, "beta": 110.16}, "sites": [["Cs", "4b", 0, 0.1309, 0], ["Hg", "2a", 0.2257, 0, 0.5516], ["Hg", "4b", 0.3784, 0.1942, 0.6405], ["I", "2a", 0.3204, 0, 0.9272], ["I", "2a", 0.8759, 0, 0.2753], ["I", "4b", 0.0101, 0.3067, 1.0202], ["I", "4b", 0.4606, 0.3086, 0.4961], ["I", "4b", 0.4777, 0.0943, 0.4646]], "relaxed_in": "r²SCAN+rVV10", "starting_structure": "a calculated one from the Materials Project"}, "notes_on_the_results": {"notes": ["Band gap in TASK, by VASP, on the structure that r²SCAN+rVV10 gave: 2.56 eV, direct, at Γ.", "Band gap in r²SCAN+rVV10 itself, by our DFT code in the ground state: 2.03 eV, direct, at Γ."]}, "run_times": {"this_calculation": ["VASP, TASK ground state and band-edge search (13 atoms, 20 k-points): 7.2 min on 16 vCPUs (AMD EPYC)."]}}